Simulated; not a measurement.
{"formula": "AlSnO(BO3)", "space_group": "Pnma", "property": "Mössbauer parameters", "of": {"nucleus": "119Sn"}, "method": {"name": "r²SCAN", "program": "dft", "known_error": "In our tests its isomer shifts missed 27 measured ones by 0.12 mm/s on average, and its splittings were typically a quarter off, and too large for tin(II)."}, "notes": ["The parameters are for atoms at rest. Velocities are for the γ ray of 23.87 keV. The splitting has the sign of eQVzz, for the excited level's tabulated quadrupole moment Q of −132 mb (Stone, IAEA, INDC(NDS)-0833, 2021).", "The isomer shift is against CaSnO₃ or SnO₂, from the density at the nucleus by a straight line that is fitted to the measured shifts of 27 sites. How well it ranks similar crystals hasn't been tested.", "Spin–orbit coupling is left out, which can move the gradients at and beside Sn. In our tests it moved some heavy elements' by next to nothing, and Bi's in Bi₂Se₃ by over half.", "The remaining notes are on the crystal's structure and ground state.", "The gap in r²SCAN is typically 20 to 30% too narrow, by our tests."], "values": {"sites": {"Sn": {"isomer_shift_mm_per_s": 3.02, "quadrupole_splitting_mm_per_s": 1.76, "Vzz_1e21_V_per_m2": -21.1, "asymmetry": 0.09, "Vzz_axis": "at 51° to its shortest bond (to O)"}}}, "structure": {"cell": {"a": 7.226, "b": 5.69, "c": 7.746}, "sites": [["Al", "4a", 0, 0, 0], ["Sn", "4c", 0.0933, 0.25, 0.3618], ["B", "4c", 0.2743, 0.25, 0.7646], ["O", "4c", 0.1572, 0.25, 0.9034], ["O", "4c", 0.4009, 0.25, 0.3808], ["O", "8d", 0.1637, 0.5419, 0.1928]], "relaxed_in": "r²SCAN", "starting_structure": "a guess, made by putting other elements into another crystal's structure, and relaxing or resizing it with learned potentials"}, "ground_state": {"method": "r²SCAN", "program": "dft", "energy_above_hull_meV_per_atom": 0, "magnetic_order": "none"}, "notes_on_the_results": {"notes": ["By Löwdin's projections, Sn's valence shell holds 1.60 s and 1.39 p electrons, of which the p orbital along the axis of Vzz holds 0.66 electrons, and the two across it 0.37 each on average. These counts move charge from anions to cations, so they compare only between sites with like neighbours, and to about 0.03 electron. In our tests such counts followed large changes of a gradient, but not always those of about 10%. In a few test crystals an s electron was worth about +3.6 mm/s of shift, and a p electron −0.4."]}, "run_times": {"this_property": ["r²SCAN single point with electric field gradients (28 atoms, 120 k-points): 8 s on 16 vCPUs (AMD EPYC).", "r²SCAN single point (28 atoms, 120 k-points): 13 s on 16 vCPUs (AMD EPYC).", "Together these used 5.6 vCPU-minutes."]}}